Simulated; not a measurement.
{"formula": "Nb12PdIn3", "space_group": "Pmmm", "property": "relaxed structure and formation energy", "method": {"name": "r²SCAN", "program": "dft", "known_error": "On alloys and other crystals with few anions or none in our tests, it missed measured formation enthalpies by 0.05 eV per atom and volumes by 1.5% on average. Its competing phases and elements may have used any of our builds. Put on one zero, their energies agreed within 0.13 meV per atom in nine of ten, but about one magnetic run in fifty ended in another state."}, "notes": ["A learned potential took the relaxation's first steps, and DFT finished it. No distortion of lower symmetry was looked for, except any that an order of spins or orbitals brings, so the crystal may be unstable against one.", "The hull is built from a list of measured and predicted phases of these elements, in the same method. Most of those were relaxed by a learned potential and then loosely by DFT, which in a few left the potential's cell as it was.", "In our tests the cohesive energies of 22 transition metals missed by 0.4 eV per atom on average, and a compound carries its elements' errors in proportion.", "The states at the Fermi level are averaged over about 0.1 eV.", "A label such as Nb1 counts that element's sites, in the structure's order.", "The formation energy is relative to bcc Nb, fcc Pd (ferromagnetic in r²SCAN, unlike the real metal; the moments lower that metal by about 10 meV per Pd atom) and tetragonal In.", "Our list of phases has no other structure of this formula, so none was compared."], "values": {"formation_energy_eV_per_atom": -0.08, "energy_above_hull_meV_per_atom": 46, "cohesive_energy_eV_per_atom": 5.61, "band_gap_eV": 0.0, "states_at_fermi_level_per_eV_per_atom": 1.26, "unenhanced_sommerfeld_coefficient_mJ_per_K2_per_mol_of_atoms": 2.97, "density_g_per_cm3": 8.86, "volume_Å3_per_atom": 18.33, "magnetic_order": "none", "dimensions_of_bonding": 3, "is_polar": false, "nearest_neighbours_Å": {"Nb–Nb": 2.47, "Nb–Pd": 2.89, "Nb–In": 2.92}, "neighbours": {"Nb1 and Nb3": "10 Nb (2 at 2.47 to 2.71 and 8 at 3.18 to 3.23 Å), 2 Pd at 2.91 to 2.92 Å and 2 In at 2.98 Å", "Nb2 and Nb4": "10 Nb (2 at 2.57 to 2.76 and 8 at 3.22 to 3.31 Å) and 4 In at 2.92 to 2.97 Å", "Nb5": "10 Nb (2 at 2.59 to 2.67 and 8 at 3.18 to 3.31 Å), 1 Pd at 2.89 Å and 3 In (2 at 2.95 and 1 at 3.00 Å)", "Pd": "12 Nb (4 at 2.89, 4 at 2.91 and 4 at 2.92 Å) [distorted icosahedron]", "In1 and In2": "12 Nb at 2.92 to 3.00 Å [icosahedron]"}, "lowest_mixture_of_other_formulas": [{"formula": "Nb3In", "space_group": "P4/mmm", "share_of_atoms": 0.5, "formation_energy_eV_per_atom": -0.085, "structure_is_from": "Alexandria"}, {"formula": "Nb4PdIn", "space_group": "Cmmm", "share_of_atoms": 0.375, "formation_energy_eV_per_atom": -0.223, "structure_is_by_analogy": true}, {"formula": "Nb", "share_of_atoms": 0.125}], "energy_above_that_mixture_meV_per_atom": 46}, "structure": {"cell": {"a": 5.254, "b": 5.268, "c": 10.597}, "sites": [["Nb", "2m", 0, 0.257, 0], ["Nb", "2n", 0, 0.244, 0.5], ["Nb", "2s", 0.5, 0, 0.1167], ["Nb", "2s", 0.5, 0, 0.37], ["Nb", "4x", 0.2539, 0.5, 0.2442], ["Pd", "1f", 0.5, 0.5, 0], ["In", "1h", 0.5, 0.5, 0.5], ["In", "2q", 0, 0, 0.2501]], "relaxed_in": "r²SCAN", "before_relaxation": {"source": "a guess, made by putting other elements into a known structure and scaling its cell", "space_group": "Pmmm", "cell": {"a": 5.287, "b": 5.307, "c": 10.601}, "sites": [["Nb", "2m", 0, 0.252, 0], ["Nb", "2n", 0, 0.2467, 0.5], ["Nb", "2s", 0.5, 0, 0.1219], ["Nb", "2s", 0.5, 0, 0.3715], ["Nb", "4x", 0.25, 0.5, 0.249], ["Pd", "1f", 0.5, 0.5, 0], ["In", "1h", 0.5, 0.5, 0.5], ["In", "2q", 0, 0, 0.2524]]}}, "notes_on_the_results": {"notes": ["No lower state came from starting with parallel or opposed spins."]}, "run_times": {"relaxation_and_ground_state": ["The learned potential PET-MAD, first guess at the structure, which DFT may not use (16 atoms): 10 s on 4 vCPUs (AMD EPYC).", "r²SCAN single point, 2 runs (16 atoms): 30 s (144 k-points, light settings) and 66 s (36 k-points, spin-polarised) on 4 vCPUs (Intel Xeon).", "r²SCAN single point, 19 runs (16 atoms): from 7 s to 37 s (both of those: 144 k-points, spin-polarised, light settings) on 16 vCPUs, summing to 5.8 min.", "r²SCAN relaxation (16 atoms, 144 k-points, 8 steps): 13 s on 16 vCPUs (AMD EPYC).", "r²SCAN single point with band energies (16 atoms, 168 k-points, bands at 162 k-points): 26 s on 16 vCPUs (Intel Xeon).", "Together these used 1.8 vCPU-hours."]}}